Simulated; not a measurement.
{"step": "Rh(C2H4)2(Cp)* → Rh(cyclo[CCHCHCHCH])(C2H4)2* + H*", "covered_by": "O*, 16 in the cell, or 10.2 a nm²", "abbreviations": {"Cp": "cyclopentadienyl, C5H5"}, "face": "Rh(111)", "about": "Part of a network of reactions for the thermal atomic layer deposition of Rh on itself. The slab was cut from the crystal at rev-vdW-DF2's lattice (a = 3.811 Å), and is 6.6 Å thick, with its lowest 50% of atoms held. In rev-vdW-DF2's tests of this slab with Cl, CO and an adatom, a finer k-mesh than the energies' moved an energy of adsorption by up to 0.01 eV (0.6%), a wider cell (where the site was the same) by 0.04 eV (2.1%), and more held layers by 0.06 eV (3.0%), where the percentages are of those energies' mean size. The clean slab has no moment in rev-vdW-DF2, but r²SCAN+rVV10 has a magnetic state that is 3 meV an atom lower, which isn't used.", "method": "Plane-wave PAW DFT in our DFT code. rev-vdW-DF2 made the structures and vibrations, from starts that learned potentials proposed, and r²SCAN+rVV10, optB88-vdW and RPBE are single points on those structures. optB88-vdW is close kin to rev-vdW-DF2, so their agreement shows little. RPBE has no dispersion, so it binds large fragments too weakly, to the slab and to each other. A star marks what is adsorbed. Energies are electronic, with no zero-point energy unless they say so. PET-MAD ran with D3 dispersion. The slab is Rh100, with its lowest 50 atoms held, in a cell of 1.57 nm² by 27.5 Å, with a dipole correction. Its k-mesh is 2×2 shifted for structures and 3×3 for energies, which are extrapolated from a Gaussian smearing of 0.2 eV. Each energy had a search for lower electronic states. rev-vdW-DF2's also tested for a magnet, and the other methods have spin only where it found one. In a bond or a structure the slab's atoms are marked (s) and the layer's (l), and z is from the slab's highest atom under the layer alone. Atoms count as bonded within 1.22 times the sum of their covalent radii plus 0.1 Å, and hollows of different stacking aren't told apart. Wavenumbers are with the slab held still, so by the reduced mass the stretch of a bond to one of its atoms is too low, by up to about half where that atom is much the lighter. The layer is held still too, so the stretch of a heavy atom's bond to one of its light atoms can be several times too low. The layer's copies are spectators, and whatever the equation names is added to them. Every structure has that same count, which stay whole on the slab but are arranged anew, and its energy is taken against the layer alone, as its own search arranged it, which needn't be the lowest way. What is added can squeeze the spectators into the rest of a small cell, which can cost more than on a wide face at this coverage. Only a metal atom that is added, bare or in a complex, may bond to spectators, and not if one of its ligands is their like. Any other bond to one counts as another species, and so as another step. Whether such a layer would form, or last at a process's temperature, isn't tested here. Each reactant and product is at its lowest found, in a cell of its own with the whole layer. But Rh(C2H4)2(Cp)* was sought by landing the free molecule, so a lower form may lie behind a barrier. A path may pass through such a form, and the values still count from the given one.", "the_layer_alone_in_rev-vdW-DF2": {"copies_by_their_bonds": {"O to 3 Rh": 16}}, "search": "The learned potential PET-MAD began 18 scans and 40 guesses with the bonds half made, tried tops in 80 further arrangements of the spectators, and refined the lowest. DFT tried 3 of its lowest paths, and a lower one may exist. Moves between sites, of the spectators too, are taken to be faster than the step.", "known_errors": ["Against 15 barriers of small molecules on Ru, Rh, Ir and NiAl, derived from measurements (three are those of functionals that match molecular beams, one of them RPBE), the mean absolute error was 0.41 eV (46% of the mean size) in rev-vdW-DF2, 0.50 (55%) in r²SCAN+rVV10, 0.35 (39%) in optB88-vdW and 0.16 (18%) in RPBE. On average rev-vdW-DF2 put the 7 from the gas 0.56 eV (77%) too low, the 5 splittings on the surface 0.29 eV (31%) too low and the 3 recombinations 0.28 eV (22%) too high. In rev-vdW-DF2, 29 differences between them of over 0.2 eV (0.87 on average) were 58% off, and 86% had the right sign. So rev-vdW-DF2 missed our pass mark (0.2 eV and 25%, with differences under 50% off and 85% right in sign). RPBE met it. Trends between faces are barely tested. No measured case had a halogen, a precursor or a large ligand, or was on Mo or a silicide.", "In all 26 whole reactions that were checked against tabulated enthalpies (of metal halides, carbonyls and RuO₄), all four methods put the way from the gaseous precursor to the film too far uphill, by a mean 1.6 to 1.9 eV a molecule (47% to 57% of the mean size). Their spread doesn't show this error, and how it's shared among the steps is unknown.", "That check is of clean faces. Among spectators only two values were checked, water's binding among O on Ru and CO's barrier to burning among O on Rh (with 0.44 of a layer, against the measured 0.5), and the mean absolute error was 0.18 eV (20% of the mean size) in rev-vdW-DF2, 0.33 (37%) in r²SCAN+rVV10, 0.18 (21%) in optB88-vdW and 0.27 (30%) in RPBE. These are too few for a pass.", "A lower arrangement may exist. A fragment that is no step's reactant has seldom had such a start.", "Of 161 random states and tops on covered faces, a search twice as long from another seed found one lower by over 0.1 eV for 29 (18%), by 1.12 eV at most, and only a higher one for 25. It found one for 1 of the 2 that had none.", "In 14 random cases with no spin in the narrower cells, VASP's r²SCAN+rVV10 gave the saddles' heights over their two ends within 0.008 eV of this program's on average (1.0% of their mean size), and 0.04 eV at worst."], "outcome": "The top is a saddle that was converged on DFT's forces, with a negative curvature along its mode. DFT relaxations from its two sides gave the structures before and after it. Those could stop at 0.05 eV/Å, so either may be a shelf and no true minimum.", "top_above_the_reactants_eV": {"covered": {"rev-vdW-DF2": 0.57, "optB88-vdW": 0.74, "RPBE": 0.92}, "clean": {"rev-vdW-DF2": 0.59, "r²SCAN+rVV10": 0.61, "optB88-vdW": 0.6, "RPBE": 0.58}}, "top_above_the_free_molecule_eV": {"covered": {"rev-vdW-DF2": -0.59, "r²SCAN+rVV10": -0.97, "optB88-vdW": -0.7, "RPBE": 1.37, "range": "2.34 eV, 258% of their mean size (0.38 eV without RPBE)", "signs": "differ, but only by RPBE's"}, "clean": {"rev-vdW-DF2": -0.82, "r²SCAN+rVV10": -1.17, "optB88-vdW": -0.78, "RPBE": 0.84}}, "rise_of_the_top_from_the_clean_face_eV": {"rev-vdW-DF2": 0.23, "r²SCAN+rVV10": 0.19, "optB88-vdW": 0.07, "RPBE": 0.53, "range": "0.46 eV, 180% of their mean size (0.16 eV without RPBE)", "signs": "agree"}, "rates": {"about": "By transition-state theory, at kT/h over the highest in free energy of the top and the two sides, with no tunnelling, diffusion or count of equivalent paths. Where two fragments meet, a constant is per site, and is to be multiplied by both coverages. The adsorbate's atoms vibrate harmonically on a rigid slab, with imaginary modes and those under 50 cm⁻¹ raised to that, which understates the entropy of what is loosely bound. They leave out the layer's own vibrations and the entropy of its arrangements. The products apart have no energy here, so no rise to them is counted.", "°C": [200, 300, 400], "forward": {"rev-vdW-DF2_zero_point_change_to_the_top_eV": -0.21, "rev-vdW-DF2_prefactor_over_the_top_at_300_°C_per_s": "2.6e+12", "log10_rate_constant_per_s": {"rev-vdW-DF2": [8.5, 9.2, 9.8], "r²SCAN+rVV10": [10.0, 10.5, 10.8], "optB88-vdW": [6.7, 7.7, 8.5], "RPBE": [4.8, 6.2, 7.2], "range": [5.2, 4.3, 3.6], "range_without_RPBE": [3.3, 2.8, 2.3]}}, "from_the_gas": {"about": "Of an ideal gas that is trapped at every collision, and then either leaves or takes this step, on 15 sites a nm². It assumes a free way to where the path begins, which may be a ready hole in the layer, so the real chance may be orders of magnitude lower.", "collisions_per_site_and_s_at_10_Pa": [5400.0, 4900.0, 4500.0], "log10_chance_per_collision_if_the_way_in_is_free": {"rev-vdW-DF2": [0.0, -0.1, -0.3], "r²SCAN+rVV10": [0.0, 0.0, 0.0], "optB88-vdW": [0.0, 0.0, 0.0], "RPBE": [-18.9, -16.4, -14.6], "range": [18.9, 16.4, 14.6], "range_without_RPBE": [0.0, 0.1, 0.3]}}}, "in_rev-vdW-DF2": {"apart": {"Rh(C2H4)2(Cp)*": "no bond to the slab"}, "along_the_path": {"before": {"eV_against_the_top_on_the_structures_mesh": -0.62, "parting_C16–H17_Å": 1.12, "bonded": "C to 1 Rh"}, "top": {"eV_against_the_top_on_the_structures_mesh": 0.0, "parting_C16–H17_Å": 1.71, "bonded": "C to 1 Rh; H to 2 Rh"}, "after": {"eV_against_the_top_on_the_structures_mesh": -0.13, "parting_C16–H17_Å": 2.29, "bonded": "C to 1 Rh; H to 3 Rh"}}, "at_the_top": {"bonds_to_the_slab_Å": {"C16–Rh(s)": [2.03], "H17–Rh(s)": [1.75, 2.01]}, "own_bonds_Å": {"Rh1–C2": 2.19, "Rh1–C5": 2.17, "C2–C5": 1.4, "Rh1–C8": 2.18, "Rh1–C11": 2.17, "C8–C11": 1.4, "Rh1–C14": 2.22, "Rh1–C16": 2.31, "C14–C16": 1.45, "Rh1–C18": 2.2, "C16–C18": 1.45, "Rh1–C20": 2.25, "C18–C20": 1.43, "Rh1–C22": 2.26, "C14–C22": 1.43, "C20–C22": 1.42}, "bader_charge_e": 0.46, "bader_charges_e": {"Rh1": 0.53, "C2": -0.08, "C5": -0.09, "C8": -0.09, "C11": -0.09, "C14": -0.07, "C16": -0.16, "C18": -0.09, "C20": -0.06, "C22": -0.06}, "work_function_eV": {"the_layer_alone": 6.56, "with_it": 5.0}, "wavenumbers_cm-1": "799i 36 38 60 74 79 131 154 169 173 205 219 224 316 335 351 363 369 433 459 542 558 560 649 659 788 798 799 804 823 829 872 895 907 913 941 946 956 959 1006 1028 1050 1106 1160 1164 1180 1184 1225 1228 1272 1317 1371 1401 1413 1429 1495 1503 3023 3029 3035 3043 3101 3102 3125 3130 3133 3144 3151 3163", "to_the_nearest_spectators_Å": ["H19–O(l) 2.35", "H15–O(l) 2.43", "H10–O(l) 2.45"], "structure_Å": "Rh1 0.00 0.00 3.67; C2 0.07 -2.04 4.47; H3 -0.86 -2.54 4.18; H4 0.28 -2.01 5.54; C5 1.09 -1.88 3.53; H6 0.96 -2.25 2.51; H7 2.13 -1.73 3.84; C8 1.93 0.98 3.93; H9 1.82 2.01 3.58; H10 2.69 0.40 3.42; C11 1.43 0.61 5.18; H12 1.82 -0.28 5.69; H13 0.97 1.35 5.84; C14 -1.00 1.76 2.76; H15 -0.45 2.64 2.43; C16 -1.37 0.64 1.93; H17 -0.02 0.00 1.10; C18 -2.01 -0.30 2.83; H19 -2.40 -1.28 2.56; C20 -2.18 0.32 4.11; H21 -2.70 -0.12 4.96; C22 -1.55 1.59 4.06; H23 -1.49 2.31 4.88; Rh(s) -1.20 0.50 -0.09; Rh(s) 1.49 0.46 -0.14; O(l) -1.05 -2.51 1.07; O(l) 1.45 2.08 1.04; O(l) 2.88 -0.30 1.08"}}, "notes": ["Rh(C2H4)2(Cp)* is bound differently on the clean face (C to 1 Rh (×5)), so the two faces' values are of unlike states.", "In RPBE the reactant lies above the free molecule at this structure, so barriers and rates from that state mean little there."], "doubts": ["The barrier to getting through the layer from the gas has no estimate here, and may be what limits this step.", "Some of these results are doubtful; see the notes after them."], "notes_on_the_results": {"doubts": ["Rh(C2H4)2(Cp)* has no bond to the surface, but a Bader charge of +0.88 e in rev-vdW-DF2. The energy of such a transfer of charge depends on the cell's area, and these functionals tend to overstate it."]}, "run_times": ["a search for a fragment's layers with the learned potential PET-MAD (133 atoms): 1,316 s on 16 vCPUs (AMD EPYC).", "anneals by molecular dynamics, and relaxations with a learned potential, and not DFT (116 atoms): 147 s on one shared H100.", "relaxations with a learned potential, and not DFT (116 atoms): 1 s on one shared H100.", "rev-vdW-DF2 relaxation of a slab in our DFT code, 4 runs (116 atoms): 80 to 96 s each on 16 vCPUs (AMD EPYC).", "rev-vdW-DF2 single point on a slab in our DFT code, with a search for lower electronic states, 4 runs (116 to 139 atoms): 58 to 1,552 s each on 16 vCPUs (AMD EPYC, Intel Xeon).", "a search for a fragment's poses with the learned potential PET-MAD (123 atoms): 1,338 s on 16 vCPUs (AMD EPYC).", "a search for a step's saddles with the learned potential PET-MAD, 2 runs (123 to 139 atoms): 2,639 to 3,643 s each on 16 vCPUs (AMD EPYC, Intel Xeon).", "a search for a fragment's poses among spectators with the learned potential PET-MAD (139 atoms): 681 s on 16 vCPUs (AMD EPYC).", "rev-vdW-DF2 search for a saddle and its ends in our DFT code, with the learned potential PET-MAD choosing the steps (139 atoms): 6,793 s on 16 vCPUs (Intel Xeon).", "r²SCAN+rVV10 single point on a slab in our DFT code, with a search for lower electronic states, 2 runs (116 to 139 atoms): 560 to 868 s each on 16 vCPUs (AMD EPYC).", "optB88-vdW single point on a slab in our DFT code, with a search for lower electronic states, 2 runs (116 to 139 atoms): 154 to 244 s each on 16 vCPUs (AMD EPYC).", "RPBE single point on a slab in our DFT code, with a search for lower electronic states, 2 runs (116 to 139 atoms): 140 to 409 s each on 16 vCPUs (AMD EPYC, Intel Xeon).", "rev-vdW-DF2 force constants of an adsorbate by finite differences in our DFT code, 4 runs (139 atoms): 1,339 to 1,876 s each on 16 vCPUs (AMD EPYC, Intel Xeon)."]}